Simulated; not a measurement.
{"formula": "Cs8Ga11", "space_group": "R-3c", "property": "Bader charges", "method": {"name": "r²SCAN, with Bader's analysis of the density", "program": "our DFT code", "known_error": "In our tests on over 100 crystals, our DFT code's and VASP's mean charges of an element differed by 0.01 e in the median, and by about 0.3 e at most, in perchlorates, where our DFT code's match a calculation with all the electrons."}, "notes": ["A Bader charge is not an oxidation state: in a salt it's usually smaller, and in an alloy it also counts how the atoms share the space.", "Our own script averages the atoms' charges, and gives any maximum of the density on a bond between two like atoms of a non-metal or metalloid to those atoms.", "Electrons between the atoms, as in an electride, count as an atom's unless the density has a maximum there."], "caution": "The crystal's structure or ground state is in some doubt; see the notes after the results.", "values": {"mean_charges_e": {"Cs": 0.65, "Ga": -0.45}, "mean_basin_volumes_Å3": {"Cs": 45.2, "Ga": 32.6}, "electrons_outside_the_atoms_per_formula_unit": 0.31}, "structure": {"cell": {"a": 9.996, "c": 51.077}, "sites": [["Cs", "12c", 0, 0, 0.0781], ["Cs", "36f", 0.0292, 0.4034, 0.3105], ["Ga", "12c", 0, 0, 0.2067], ["Ga", "18e", 0.184, 0, 0.25], ["Ga", "36f", 0.0032, 0.2533, 0.7234]], "relaxed_in": "r²SCAN", "starting_structure": "a calculated one from the Materials Project"}, "ground_state": {"method": "r²SCAN", "program": "our DFT code", "energy_above_hull_meV_per_atom": 0, "magnetic_order": "ferromagnetic", "kind_of_order_is_decided_in_this_method": false}, "notes_on_the_results": {"notes": ["The density has maxima away from the nuclei, whose 0.31 electrons per formula unit belong to no atom.", "The basins leave out 2% of the cell, where the density is under 0.001 electrons per bohr³ or belongs to no atom.", "The remaining notes are on the crystal's structure and ground state.", "The magnetic order is undecided, since a rougher run with opposed spins, which are slight within the atomic spheres, ended near or below parallel spins and wasn't followed up. DFT often gives a metal weak moments that the real one lacks, so this one's may not be real."]}, "run_times": {"this_property": ["Our DFT code, r²SCAN single point with Bader charges (38 atoms, 64 k-points, spin-polarised): 1.9 min on 16 vCPUs (AMD EPYC)."]}}